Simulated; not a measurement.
{"formula": "Ag8Te3Se", "space_group": "P1", "property": "Seebeck coefficient against doping and temperature", "of": {"carriers": "electrons"}, "method": {"name": "Boltzmann equation at a constant relaxation time, on HSE06's bands with spin–orbit coupling, as our own script fitted them to its levels and r²SCAN's", "program": "The DFT code and BoltzTraP2 26.3.1", "known_error": "In our tests on 16 doped crystals with gaps under 1 eV in r²SCAN, it missed 66 measured coefficients by 20 μV/K in the median, and nine in ten by under 70. Our checks add no k-points between the lines that a note describes, so a value can occasionally be off by several times what they show, above all where many bands cross near an edge, as in a supercell."}, "notes": ["The undoped values hang on the gap, and the coefficient above all on the assumption that electrons and holes have the same relaxation time. At 300 K they hold only for a perfect crystal, since a real one's defects can outnumber so few carriers.", "Each mass is that of one parabolic band with as many electrons and the same conductivity or Seebeck coefficient. Those are of the electrons alone, and count the undoped crystal's own among them.", "The values without an axis are for grains of all orientations side by side. In so low a symmetry the axes are the conductivity's principal ones, which are found anew at each doping and temperature.", "While one sign of carrier conducts, the coefficient depends on how the relaxation time changes with energy, and not on its length. The second set of values has scattering in proportion to the density of states, which in doped crystals missed measurements by more, nearly always falling short, and sometimes had the wrong sign.", "Doping only moves the Fermi level in the static crystal's bands, which is crude at 10²¹ per cm³. Phonon drag and polarons are left out, and whether the crystal can be so doped or so heated isn't calculated.", "The remaining notes are on the crystal's structure and ground state.", "r²SCAN puts Cu's and Ag's filled d levels too high, so such a compound's gap is typically 0.6 to 1.1 eV too narrow, and can close."], "caution": "Some of these results are doubtful; see the notes after them.", "structure": {"cell": {"a": 4.668, "b": 7.346, "c": 8.222, "alpha": 84.68, "beta": 90.33, "gamma": 89.51}, "sites": [["Ag", "1a", 0, 0, 0], ["Ag", "1a", 0.014, 0.858, 0.3574], ["Ag", "1a", 0.2311, 0.6224, 0.8378], ["Ag", "1a", 0.3765, 0.5301, 0.3892], ["Ag", "1a", 0.5019, 0.8131, 0.1214], ["Ag", "1a", 0.5261, 0.9679, 0.7669], ["Ag", "1a", 0.7358, 0.2112, 0.2917], ["Ag", "1a", 0.9015, 0.2934, 0.7383], ["Te", "1a", 0.2197, 0.1632, 0.4891], ["Te", "1a", 0.4819, 0.2323, 0.9867], ["Te", "1a", 0.7181, 0.6602, 0.6319], ["Se", "1a", 0.9982, 0.6198, 0.1363]], "relaxed_in": "r²SCAN", "starting_structure": "a calculated one from the Alexandria database"}, "values": {"net_doping_per_cm3": [1e+18, 1e+19, 1e+20, 1e+21], "seebeck_coefficient_microvolt_per_K": {"300 K": [-295, -120, -30, null], "600 K": [-374, -194, -61, null], "900 K": [-251, -238, -95, null]}, "seebeck_coefficient_with_scattering_by_density_of_states_microvolt_per_K": {"300 K": [-253, -83, -6, null], "600 K": [-330, -145, -17, null], "900 K": [-306, -186, -33, null]}, "seebeck_coefficient_by_axis_microvolt_per_K": {"best conducting": {"300 K": [-290, -115, -30, null], "600 K": [-372, -188, -60, null], "900 K": [-317, -236, -93, null]}, "second": {"300 K": [-300, -126, -32, null], "600 K": [-379, -201, -64, null], "900 K": [-208, -242, -98, null]}, "third": {"300 K": [-301, -124, -29, null], "600 K": [-374, -198, -59, null], "900 K": [-166, -236, -93, null]}}, "conductivity_over_relaxation_time_1e18_per_ohm_m_s": {"300 K": [0.14, 1.4, 10, null], "600 K": [0.13, 1.3, 9.9, null], "900 K": [0.3, 1.2, 9.3, null]}, "conductivity_over_relaxation_time_by_axis_1e18_per_ohm_m_s": {"best conducting": {"300 K": [0.23, 2.2, 15, null], "600 K": [0.21, 2.0, 14, null], "900 K": [0.43, 1.8, 14, null]}, "second": {"300 K": [0.11, 1.1, 9.8, null], "600 K": [0.12, 1.1, 9.4, null], "900 K": [0.28, 1.1, 8.9, null]}, "third": {"300 K": [0.076, 0.76, 6.1, null], "600 K": [0.076, 0.73, 5.8, null], "900 K": [0.19, 0.7, 5.5, null]}}, "undoped_seebeck_coefficient_microvolt_per_K": {"300 K": -531, "600 K": -276, "900 K": -197}, "undoped_seebeck_coefficient_with_scattering_by_density_of_states_microvolt_per_K": {"300 K": -948, "600 K": -483, "900 K": -326}, "undoped_seebeck_coefficient_by_axis_microvolt_per_K": {"best conducting": {"300 K": -802, "600 K": -424, "900 K": -303}, "second": {"300 K": -378, "600 K": -187, "900 K": -133}, "third": {"300 K": -162, "600 K": -99, "900 K": -77}}, "undoped_conductivity_over_relaxation_time_1e18_per_ohm_m_s": {"300 K": 3.8e-05, "600 K": 0.023, "900 K": 0.25}, "undoped_conductivity_over_relaxation_time_by_axis_1e18_per_ohm_m_s": {"best conducting": {"300 K": 5.4e-05, "600 K": 0.032, "900 K": 0.33}, "second": {"300 K": 3.3e-05, "600 K": 0.022, "900 K": 0.24}, "third": {"300 K": 2.6e-05, "600 K": 0.016, "900 K": 0.17}}, "undoped_carriers_of_each_sign_per_cm3": {"300 K": 210000000000000.0, "600 K": 1.4e+17, "900 K": 1.6e+18}, "fermi_level_above_the_conduction_band_bottom_eV": {"300 K": [-0.02, 0.07, 0.32, null], "600 K": [-0.1, 0.04, 0.31, null], "900 K": [-0.14, -0.01, 0.29, null]}, "conductivity_mass_in_electron_masses": {"300 K": [0.2, 0.21, 0.28, null], "600 K": [0.21, 0.22, 0.29, null], "900 K": [0.23, 0.24, 0.3, null]}, "seebeck_mass_in_electron_masses": {"300 K": [0.21, 0.21, 0.22, null], "600 K": [0.21, 0.21, 0.23, null], "900 K": [0.22, 0.22, 0.24, null]}, "highest_power_factor_over_relaxation_time_1e10_W_per_m_K2_s": {"300 K": 2.0, "600 K": 5.1, "900 K": 9.5}, "doping_at_that_power_factor_per_cm3": {"300 K": 8e+18, "600 K": 2e+19, "900 K": 3e+20}, "seebeck_coefficient_at_that_power_factor_microvolt_per_K": {"300 K": -137, "600 K": -144, "900 K": -70}, "with_a_coefficient_of_at_least_100_microvolt_per_K": {"highest_power_factor_over_relaxation_time_1e10_W_per_m_K2_s": {"900 K": 8.9}, "doping_at_that_power_factor_per_cm3": {"900 K": 4e+19}, "seebeck_coefficient_at_that_power_factor_microvolt_per_K": {"900 K": -141}}, "gap_of_these_bands_eV": 0.56}, "ground_state": {"method": "r²SCAN", "program": "dft", "energy_above_hull_meV_per_atom": 25, "magnetic_order": "none"}, "notes_on_the_results": {"notes": ["The bands are r²SCAN's, corrected by a fit to HSE06's own levels at 38 k-points. Near the edges the fit misses a point that is left out of it by about 7 meV, on average.", "The bands have a gap of 0.56 eV, against a gap of 0.30 eV in r²SCAN with spin–orbit coupling. HSE06 was made self-consistent on a thin k-mesh, which can widen a narrow gap by about 0.05 eV.", "Within 0.3 eV of their bottom, the conduction bands have minima at Γ (one valley).", "The sums count the calculated bands' states within 1.2 eV of the band edges, with BoltzTraP2's limit on the Fermi function's argument (fd._FD_XMAX) set to 60. For the second set, our script finds the mean squared velocity at each energy in bins of 0.005 meV, on up to eight randomly shifted k-meshes.", "BoltzTraP2 interpolated the bands from 1,178 k-points that symmetry leaves distinct, and misses further points near the edges by about 2 meV. The crystal's lattice planes lie up to 8.2 Å apart, so each k-point near a band edge was put on a line of 12 across the zone, at right angles to those planes. As a check, the sums were repeated with lines of half as many, and with a Fourier series that is smoother from one line to the next, each time with other random shifts. That changes the given tables of Seebeck coefficients and conductivities by 5% or less, with a coefficient's size taken as at least 86 μV/K and at most 500.", "The undoped crystal's own electrons and holes change the coefficient by 10 μV/K or more up to 10¹⁸ per cm³ at 900 K, and the second set's often at heavier doping and lower temperature too. Those values hang on the gap, and on giving electrons and holes the same relaxation time.", "A null Seebeck coefficient at one doping is where the Fermi level would lie over 0.5 eV beyond the gap, which wasn't calculated.", "The highest power factor is sought among the dopings of 10¹⁷ to 10²¹ per cm³ that give the coefficient the carriers' own sign, and leave the Fermi level within 0.5 eV of the gap. At 900 K it is still rising at one of those limits. At 900 K its coefficient is under 100 μV/K in size, so the carriers' own conduction of heat would leave a poor thermoelectric."]}, "run_times": {"this_property": ["r²SCAN+SOC single point with band energies, 10 runs (12 atoms, 72 k-points): from 79 s (bands at 8 k-points) to 2.8 min (bands at 74 k-points) on 16 vCPUs (Intel Xeon), summing to 20 min.", "Gaussian-process model of a hybrid's correction to the bands, 3 runs: 3 s each on 4 vCPUs (AMD EPYC), summing to 9 s.", "HSE06+SOC single point with band energies, 3 runs (12 atoms, 12 k-points, light settings): from 2.1 min (bands at 9 k-points) to 3.4 min (bands at 12 k-points) on 32 vCPUs (Intel Xeon), summing to 7.9 min.", "r²SCAN+SOC single point with band energies, 10 runs (12 atoms, 72 k-points): from 2.3 min (bands at 72 k-points) to 6.0 min (bands at 71 k-points) on 16 vCPUs (Intel Xeon), summing to 34 min.", "BoltzTraP2, band interpolation and Boltzmann transport, 3 runs (12 atoms, 14 bands): from 23 s (896 irreducible k-points) to 24 s (1,178 irreducible k-points) on 4 vCPUs (AMD EPYC), summing to 70 s.", "BoltzTraP2, band interpolation and search for valleys (12 atoms, 14 bands, 470 irreducible k-points): 8 s on 4 vCPUs (AMD EPYC).", "Together these used 19 vCPU-hours."]}}